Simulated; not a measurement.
{"step": "CH3NH* → CH3N* + H*", "face": "θ-CuAl₂(001)", "about": "Part of a network of reactions for the thermal atomic layer deposition of CuAl2 on itself. The slab was cut from the crystal at rev-vdW-DF2's lattice (a = 6.044, c = 4.870 Å), and is 7.1 Å thick, with its lowest 55% of atoms held and Al outermost. In rev-vdW-DF2 it had the lowest surface energy of 29 endings of 9 low-index faces that aren't polar, each in its smallest cell, at chemical potentials midway between those of the film's equilibria with its two neighbouring solids. In rev-vdW-DF2's tests of this slab with Cl, CO and an adatom, a finer k-mesh than the energies' moved an energy of adsorption by up to 0.07 eV (5.8%), a wider cell (where the site was the same) by 0.02 eV (1.8%), and more held layers by 0.10 eV (8.0%), where the percentages are of those energies' mean size. The film is taken to be this form of the crystal, though it may grow in another, or be amorphous.", "method": "Plane-wave PAW DFT in our DFT code. rev-vdW-DF2 made the structures and vibrations, from starts that learned potentials proposed, and r²SCAN+rVV10, optB88-vdW and RPBE are single points on those structures. optB88-vdW is close kin to rev-vdW-DF2, so their agreement shows little, and RPBE has no dispersion, so it binds large fragments too weakly. A star marks what is adsorbed. Each fragment is alone in its cell on a clean face, where a film that grows is crowded and rough. Energies are electronic, with no zero-point energy unless they say so. The slab is Al64Cu24, with its lowest 48 atoms held, in a cell of 1.46 nm² by 22.5 Å, with a dipole correction. Its k-mesh is 3×3 for structures and 3×3 for energies, which are extrapolated from a Gaussian smearing of 0.2 eV. Each energy had a search for lower electronic states. rev-vdW-DF2's also tested for a magnet, and the other methods have spin only where it found one. Wavenumbers are with the slab held still, so by the reduced mass the stretch of a bond to one of its atoms is too low, by up to about half where that atom is much the lighter. Reactants and products are each at their lowest found, and apart, from runs that aren't among those timed here. Atoms count as bonded within 1.22 times the sum of their covalent radii plus 0.1 Å, and hollows of different stacking aren't told apart.", "search": "The learned potential PET-MAD began 18 scans and 40 guesses with the bonds half made, and refined the lowest, which it also tried at 24 other places. Another learned potential climbed from 32 copies of the lowest tops. DFT tried 4 of the lowest paths, and a lower one may exist. Moves between sites and conformers are taken to be faster than the step. One calculator jumped between all these structures, which is the likely cause of any warning on its trajectory's energy.", "known_errors": ["Against 15 barriers of small molecules on Ru, Rh, Ir and NiAl, derived from measurements (three are those of functionals that match molecular beams, one of them RPBE), the mean absolute error was 0.41 eV (46% of the mean size) in rev-vdW-DF2, 0.50 (55%) in r²SCAN+rVV10, 0.35 (39%) in optB88-vdW and 0.16 (18%) in RPBE. On average rev-vdW-DF2 put the 7 from the gas 0.56 eV (77%) too low, the 5 splittings on the surface 0.29 eV (31%) too low and the 3 recombinations 0.28 eV (22%) too high. In rev-vdW-DF2, 29 differences between them of over 0.2 eV (0.87 on average) were 58% off, and 86% had the right sign. So rev-vdW-DF2 missed our pass mark (0.2 eV and 25%, with differences under 50% off and 85% right in sign). RPBE met it. Trends between faces are barely tested. No measured case had a halogen, a precursor or a large ligand, or was on Mo or a silicide.", "A random 162 steps were searched again on PET-MAD alone, about three times as hard and from another seed. In rev-vdW-DF2 its top was over 0.1 eV lower (about 14% of a typical barrier) in 24, and that much higher in 11. Only 10 of the lower ones were converged saddles that lead to the products, and those were at most 0.5 eV lower.", "As a test of the program alone, VASP made r²SCAN+rVV10 single points on the same structures for 1099 steps of smaller fragments without spin. Its barriers differed from our DFT code's by a mean 0.004 eV (0.6% of their mean size), and by at most 0.03."], "outcome": "The top is a saddle that was converged on DFT's forces, with a negative curvature along its mode. DFT relaxations from its two sides gave the structures before and after it. Those could stop at 0.05 eV/Å, so either may be a shelf and no true minimum.", "top_above_the_reactants_eV": {"rev-vdW-DF2": 1.15, "r²SCAN+rVV10": 1.35, "optB88-vdW": 1.12, "RPBE": 1.22, "range": "0.23 eV, 19% of their mean size (0.23 eV without RPBE)"}, "reaction_energy_eV": {"rev-vdW-DF2": -0.19, "r²SCAN+rVV10": -0.02, "optB88-vdW": -0.32, "RPBE": -0.17, "range": "0.30 eV, 171% of their mean size (0.30 eV without RPBE)", "signs": "too near zero to tell"}, "rates": {"about": "By transition-state theory, at kT/h over the highest in free energy of the top and the two sides, with no tunnelling, diffusion or count of equivalent paths. Where two fragments meet, a constant is per site, and is to be multiplied by both coverages. The adsorbate's atoms vibrate harmonically on a rigid slab, with imaginary modes and those under 50 cm⁻¹ raised to that, which understates the entropy of what is loosely bound.", "°C": [200, 300, 400], "forward": {"rev-vdW-DF2_zero_point_change_to_the_top_eV": -0.22, "rev-vdW-DF2_prefactor_over_the_top_at_300_°C_per_s": "2.1e+13", "log10_rate_constant_per_s": {"rev-vdW-DF2": [3.3, 5.2, 6.4], "r²SCAN+rVV10": [1.2, 3.4, 4.9], "optB88-vdW": [3.7, 5.5, 6.7], "RPBE": [2.6, 4.6, 6.0], "range": [2.5, 2.1, 1.8], "range_without_RPBE": [2.5, 2.1, 1.8]}}, "backward": {"rev-vdW-DF2_zero_point_change_to_the_top_eV": -0.06, "rev-vdW-DF2_prefactor_over_the_top_at_300_°C_per_s": "2.0e+13", "log10_rate_constant_per_s": {"rev-vdW-DF2": [-0.4, 2.0, 3.7], "r²SCAN+rVV10": [-0.7, 1.8, 3.5], "optB88-vdW": [-1.4, 1.2, 3.1], "RPBE": [-0.8, 1.7, 3.4], "range": [1.0, 0.8, 0.6], "range_without_RPBE": [1.0, 0.8, 0.6]}}}, "in_rev-vdW-DF2": {"apart": {"CH3NH*": "N to 2 Al", "CH3N*": "N to 3 Al", "H*": "H to 1 Al"}, "along_the_path": {"before": {"eV_against_the_top_on_the_structures_mesh": -1.11, "parting_N5–H6_Å": 1.03, "bonded": "N to 2 Al"}, "top": {"eV_against_the_top_on_the_structures_mesh": 0.0, "parting_N5–H6_Å": 1.56, "bonded": "N to 2 Al; H to 1 Al"}, "after": {"eV_against_the_top_on_the_structures_mesh": -1.38, "parting_N5–H6_Å": 3.03, "bonded": "N to 3 Al; H to 1 Al"}}, "at_the_top": {"bonds_to_the_slab_Å": {"N5–Al(s)": [1.89, 1.89], "H6–Al(s)": [1.78]}, "own_bonds_Å": {"C1–H2": 1.1, "C1–H3": 1.1, "C1–H4": 1.1, "C1–N5": 1.47}, "bader_charge_e": -1.69, "bader_charges_e": {"C1": 0.33, "H2": -0.0, "H3": 0.01, "H4": -0.0, "N5": -1.66, "H6": -0.35}, "work_function_eV": {"clean": 4.06, "with_it": 3.94}, "largest_move_of_a_slab_atom_Å": 0.24, "wavenumbers_cm-1": "1235i 63 114 138 262 363 471 605 1041 1067 1109 1123 1397 1438 1441 2891 2944 2964", "structure_Å": "C1 0.00 0.00 2.62; H2 -1.06 0.19 2.84; H3 0.60 0.61 3.32; H4 0.20 -1.06 2.83; N5 0.34 0.35 1.23; H6 1.45 1.45 1.31; Al(s) 1.36 -0.69 0.01; Al(s) -0.70 1.37 0.02; Al(s) 2.45 2.45 0.24"}}, "run_times": ["a search for a fragment's poses with the learned potential PET-MAD (94 atoms): 224 s on 16 vCPUs (AMD EPYC).", "a search for a step's saddles with the learned potential PET-MAD (94 atoms): 1,123 s on 16 vCPUs (AMD EPYC).", "rev-vdW-DF2 search for a saddle and its ends in our DFT code, with the learned potential PET-MAD choosing the steps, 2 runs (94 atoms): 845 to 1,228 s each on 16 vCPUs (AMD EPYC).", "rev-vdW-DF2 relaxation of a slab in our DFT code (88 atoms): 45 s on 16 vCPUs (AMD EPYC).", "rev-vdW-DF2 single point on a slab in our DFT code, with a search for lower electronic states, 3 runs (88 to 94 atoms): 23 to 306 s each on 16 vCPUs (AMD EPYC).", "r²SCAN+rVV10 single point on a slab in our DFT code, with a search for lower electronic states, 2 runs (88 to 94 atoms): 96 to 185 s each on 16 vCPUs (AMD EPYC).", "optB88-vdW single point on a slab in our DFT code, with a search for lower electronic states, 2 runs (88 to 94 atoms): 29 to 69 s each on 16 vCPUs (AMD EPYC).", "RPBE single point on a slab in our DFT code, with a search for lower electronic states, 2 runs (88 to 94 atoms): 28 to 49 s each on 16 vCPUs (AMD EPYC).", "searches for saddles and their ends with a learned potential, and not DFT (94 atoms): 27 s on one shared H100.", "rev-vdW-DF2 force constants of an adsorbate by finite differences in our DFT code (94 atoms): 1,077 s on 16 vCPUs (AMD EPYC)."]}